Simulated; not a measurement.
{"formula": "Ba3MgRu2O9", "space_group": "P-3m1", "property": "magnetic ground state among collinear orders", "method": {"name": "r²SCAN", "program": "dft", "known_error": "On insulators without a U in our tests, it told rightly whether a magnet has a net moment or is an antiferromagnet in 124 of 135, missed measured ordered moments by 0.4 μB on average, and gave an order to 9 of 22 that really have none. Its competing phases and elements may have used any of our builds. Put on one zero, their energies agreed within 0.13 meV per atom in nine of ten, but about one magnetic run in fifty ended in another state."}, "notes": ["The moments are spins alone, and a site's is that within a sphere whose radius is about 0.4 of its atom's shortest bond. That holds only a third to three quarters of a 4d or 5d ion's spin.", "A label such as O2 counts that element's sites, in the structure's order."], "caution": "Some of these results are doubtful; see the notes after them.", "structure": {"cell": {"a": 5.695, "c": 6.976}, "sites": [["Ba", "1a", 0, 0, 0], ["Ba", "2d", "1/3", "2/3", 0.334], ["Mg", "1b", 0, 0, 0.5], ["Ru", "2d", "1/3", "2/3", 0.8295], ["O", "3e", 0.5, 0, 0], ["O", "6i", 0.1735, 0.8265, 0.6754]], "relaxed_in": "r²SCAN", "starting_structure": "a calculated one from the Alexandria database"}, "values": {"magnetic_order": "antiferromagnetic", "kind_of_order_is_decided_in_this_method": true, "net_moment_μB_per_formula_unit": 0.0, "site_moments_μB": {"Ru": [1.39, -1.39], "O2": [0.17, -0.17]}, "list_of_orders": [{"order": "the ground state's order (spins opposed in all of the Ru–Ru pairs at 4.09 Å and all at 5.63 Å)", "energy_meV_per_magnetic_atom": -133}, {"order": "spins opposed in all of the Ru–Ru pairs at 4.09 Å and none at 5.63 Å", "energy_meV_per_magnetic_atom": -110}, {"order": "spins opposed in 2/3 of the Ru–Ru pairs at 4.09 Å and 2/3 at 5.63 Å", "energy_meV_per_magnetic_atom": -107}, {"order": "spins opposed in 2/3 of the Ru–Ru pairs at 4.09 Å and 1/3 at 5.63 Å", "energy_meV_per_magnetic_atom": -99}, {"order": "parallel spins", "energy_meV_per_magnetic_atom": 0}]}, "ground_state": {"method": "r²SCAN", "program": "dft", "energy_above_hull_meV_per_atom": 12}, "notes_on_the_results": {"notes": ["By their coarse meshes of k-points, the list's energies can be several meV off.", "The crystal lies 12 meV per atom above another structure of this formula, one from the Materials Project in space group P6_3/mmc.", "Spins are opposed in all of the Ru–Ru pairs at 4.06 Å and in all at 5.65 Å. The spins form alternating (001) layers, 2.4 to 4.6 Å apart. The pairs that O bridges at over 140° are Ru–O–Ru at 4.06 Å (180°), all opposed.", "This is the lowest state found from nine collinear starts. The list's distances and energies, per Ru, are from rougher runs with fewer k-points, on the structure relaxed from parallel spins. With the two compared states relaxed and with the full k-points, this state lies 140 meV per Ru below parallel spins. The list leaves out further states, from −71 up.", "Without a U, the gap in r²SCAN of a compound with moments on an open d shell can be several times too narrow.", "The ground state leaves out spin–orbit coupling, which is strong on Ru, and can change or remove the moments, and with them the order and any gap."]}}